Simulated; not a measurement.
{"formula": "BaPbF6", "space_group": "R-3", "property": "point defect", "of": {"defect": "F vacancy"}, "method": {"name": "HSE06 supercell at one k-point, with the atoms held where r²SCAN left them after a search in PBEsol, and corrected for its size", "program": "VASP 6.6.1, with our DFT code for the band gap and the permittivities, and pydefect 0.10.1 for the correction", "known_error": "Seven anion vacancies' levels were 0.5 eV from measured ones on average."}, "notes": ["Charges from +1 to −1 were calculated, in a supercell of 64 atoms whose images lie 10.0 Å apart. There, at one mean-value k-point, away from Γ, VASP relaxed five defect structures with PBEsol, and then, with r²SCAN, the best at each charge that the defect held. A relaxation stops, often at its first step in the second functional, once it is predicted to gain under 4 meV more in the first or 8 meV in the second, and that gain is counted. One that runs out of steps may have up to 50 meV left. The size correction (after Kumagai and Oba) uses a static permittivity of 9.2 to 9.9 by axis.", "The remaining notes are on the crystal's structure and ground state.", "The gap of a halide in r²SCAN is typically 25 to 35% too narrow, by our tests."], "caution": "Some of these results are doubtful; see the notes after them.", "structure": {"cell": {"a": 7.449, "c": 7.517}, "sites": [["Ba", "3a", 0, 0, 0], ["Pb", "3b", 0, 0, 0.5], ["F", "18f", 0.059, 0.2379, 0.6768]], "relaxed_in": "r²SCAN", "starting_structure": "a calculated one from the Materials Cloud three-dimensional crystals database, as copied in the data set Massive Atomic Diversity"}, "values": {"host_band_gap_eV": 5.36, "stable_charges": [1, 0, -1], "transition_levels": [{"charges": "+1/0", "above_valence_band_eV": 3.92, "below_conduction_band_eV": 1.45}, {"charges": "0/-1", "above_valence_band_eV": 3.96, "below_conduction_band_eV": 1.41}]}, "ground_state": {"method": "r²SCAN", "program": "our DFT code", "energy_above_hull_meV_per_atom": 0, "magnetic_order": "none"}, "notes_on_the_results": {"notes": ["VASP then ran HSE06 on three of the defect's structures and on the perfect cell, with the atoms held. Those are the states that were stable in r²SCAN or might become so, and the hybrid hasn't tested any other charge. The valence-band top is the perfect cell's highest level, moved by r²SCAN's step from its k-point to the true top, and the gap of 5.4 eV is HSE06's by our DFT code. These values leave out spin–orbit coupling, which widens the ground state's gap by 0.02 eV.", "As the Fermi level rises through the gap, the defect's charge goes from +1 to 0, then −1. (+1/0) lies 3.92 eV above the valence-band top and 1.45 eV below the conduction-band bottom. (0/−1) lies 3.96 eV above the valence-band top and 1.41 eV below the conduction-band bottom.", "Counting from the valence-band top, the study from r²SCAN's energies, in the same gap, has (+1/0) at 3.74 eV; (0/−1) at 3.97 eV.", "At a charge of +1, its nearest Pb (at first 2.08 Å away) moves about 0.5 Å outwards. At a charge of 0, with one unpaired electron and 66% of the atoms' spin on one Pb and two F, its nearest Pb (at first 2.08 Å away) moves about 0.05 Å inwards. At a charge of −1, its nearest Pb (at first 2.08 Å away) moves about 0.35 Å inwards.", "The charge 0 is stable by only 0.02 eV, which is within this method's error, so it may not be stable at all. In such a compound of Pb, HSE06's gap may be too wide as well as too narrow, and the levels' depths err with it."]}, "run_times": {"this_property": ["Our DFT code, r²SCAN single point (8 atoms, 81 k-points): 6 s on 4 vCPUs (AMD EPYC).", "Our DFT code, HSE06 single point with band energies (8 atoms, 54 k-points, bands at 2 k-points): 19 s on 16 vCPUs (AMD EPYC).", "Our DFT code, r²SCAN single point with band energies (8 atoms, 160 k-points, bands at 4 k-points): 8 s on 4 vCPUs (AMD EPYC).", "Our DFT code, r²SCAN DFPT Γ-point phonons, permittivity and Born charges with their ground state (8 atoms, 81 k-points, further k-points of its own for the field's response): 16 s on 16 vCPUs (AMD EPYC).", "pydefect, finite-size charge corrections, 6 runs: 2 to 3 s each on 4 vCPUs, summing to 17 s.", "Its runs, timed or not, include those on the perfect crystal, and the semilocal search for the defect's structures."]}}